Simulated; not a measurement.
{"formula": "BaB2Se6", "space_group": "Cmce", "property": "Seebeck coefficient against doping and temperature", "of": {"carriers": "holes"}, "method": {"name": "Boltzmann equation at a constant relaxation time, on HSE06's bands with spin–orbit coupling, as our own script fitted them to its levels and r²SCAN's", "program": "The DFT code and BoltzTraP2 26.3.1", "known_error": "In our only tests with gaps over 1 eV in r²SCAN, on three oxides and TiCoSb, whose gaps reach 2.2 eV, it fell short of all 14 measured coefficients, typically by a third. Our checks add no k-points between the lines that a note describes, so a value can occasionally be off by several times what they show, above all where many bands cross near an edge, as in a supercell."}, "notes": ["Each mass is that of one parabolic band with as many holes and the same conductivity or Seebeck coefficient.", "The values without an axis are for grains of all orientations side by side.", "While one sign of carrier conducts, the coefficient depends on how the relaxation time changes with energy, and not on its length. The second set of values has scattering in proportion to the density of states, which in doped crystals missed measurements by more, nearly always falling short, and sometimes had the wrong sign.", "Doping only moves the Fermi level in the static crystal's bands, which is crude at 10²¹ per cm³. Phonon drag and polarons are left out, and whether the crystal can be so doped or so heated isn't calculated.", "The remaining notes are on the crystal's structure and ground state.", "The gap in r²SCAN is typically 20 to 30% too narrow, by our tests."], "structure": {"cell": {"a": 11.398, "b": 7.715, "c": 10.515}, "sites": [["Ba", "4a", 0, 0, 0], ["B", "8d", 0.3867, 0, 0], ["Se", "8f", 0, 0.0993, 0.3634], ["Se", "16g", 0.208, 0.1853, 0.5921]], "relaxed_in": "r²SCAN", "starting_structure": "a measured one from the Crystallography Open Database"}, "values": {"net_doping_per_cm3": [1e+18, 1e+19, 1e+20, 1e+21], "seebeck_coefficient_microvolt_per_K": {"300 K": [458, 266, 111, 41], "600 K": [578, 381, 202, 79], "900 K": [658, 460, 270, 116]}, "seebeck_coefficient_with_scattering_by_density_of_states_microvolt_per_K": {"300 K": [397, 205, 47, -17], "600 K": [491, 294, 111, -15], "900 K": [561, 363, 171, 13]}, "seebeck_coefficient_by_axis_microvolt_per_K": {"a": {"300 K": [464, 272, 116, 30], "600 K": [580, 383, 201, 65], "900 K": [653, 455, 264, 105]}, "b": {"300 K": [445, 251, 91, 58], "600 K": [562, 366, 191, 111], "900 K": [667, 470, 285, 161]}, "c": {"300 K": [460, 267, 114, 43], "600 K": [581, 385, 206, 78], "900 K": [657, 460, 269, 109]}}, "conductivity_over_relaxation_time_1e18_per_ohm_m_s": {"300 K": [0.037, 0.36, 3.2, 17], "600 K": [0.028, 0.28, 2.5, 14], "900 K": [0.019, 0.19, 1.8, 12]}, "conductivity_over_relaxation_time_by_axis_1e18_per_ohm_m_s": {"a": {"300 K": [0.032, 0.32, 2.9, 16], "600 K": [0.025, 0.25, 2.3, 13], "900 K": [0.017, 0.17, 1.6, 9.9]}, "b": {"300 K": [0.021, 0.21, 1.6, 7.0], "600 K": [0.014, 0.14, 1.2, 6.4], "900 K": [0.0093, 0.092, 0.85, 5.9]}, "c": {"300 K": [0.058, 0.57, 5.0, 29], "600 K": [0.045, 0.44, 4.0, 24], "900 K": [0.031, 0.31, 2.9, 19]}}, "fermi_level_below_the_valence_band_top_eV": {"300 K": [-0.07, -0.01, 0.09, 0.26], "600 K": [-0.21, -0.09, 0.04, 0.23], "900 K": [-0.4, -0.22, -0.03, 0.19]}, "conductivity_mass_in_electron_masses": {"300 K": [0.76, 0.77, 0.89, 1.6], "600 K": [1.0, 1.0, 1.1, 2.0], "900 K": [1.5, 1.5, 1.6, 2.4]}, "seebeck_mass_in_electron_masses": {"300 K": [0.76, 0.77, 0.88, 1.4], "600 K": [0.96, 0.97, 1.1, 1.4], "900 K": [1.2, 1.2, 1.2, 1.4]}, "highest_power_factor_over_relaxation_time_1e10_W_per_m_K2_s": {"300 K": 4.1, "600 K": 12, "900 K": 17}, "doping_at_that_power_factor_per_cm3": {"300 K": 4e+20, "600 K": 3e+20, "900 K": 5e+20}, "seebeck_coefficient_at_that_power_factor_microvolt_per_K": {"300 K": 68, "600 K": 136, "900 K": 162}, "with_a_coefficient_of_at_least_100_microvolt_per_K": {"highest_power_factor_over_relaxation_time_1e10_W_per_m_K2_s": {"300 K": 3.9}, "doping_at_that_power_factor_per_cm3": {"300 K": 1e+20}, "seebeck_coefficient_at_that_power_factor_microvolt_per_K": {"300 K": 101}}, "gap_of_these_bands_eV": 2.7}, "ground_state": {"method": "r²SCAN", "program": "dft", "energy_above_hull_meV_per_atom": 4, "magnetic_order": "none"}, "notes_on_the_results": {"notes": ["The bands are r²SCAN's, corrected by a fit to HSE06's own levels at 37 k-points. Near the edges the fit misses a point that is left out of it by about 2 meV, on average.", "The bands have a gap of 2.70 eV, against a gap of 2.05 eV in r²SCAN with spin–orbit coupling.", "Within 0.3 eV of their top, the valence bands have maxima at the zone-boundary point k = (1, 0, 0) (one valley). Here k is in the reciprocal axes of the conventional cell. Valleys with a barrier of under 15 meV between them count as one. Where two bands cross, the interpolation can make the crossing look like a valley.", "The sums count the calculated bands' states within 1.2 eV of the band edges, with BoltzTraP2's limit on the Fermi function's argument (fd._FD_XMAX) set to 60. For the second set, our script finds the mean squared velocity at each energy in bins of 0.005 meV, on up to eight randomly shifted k-meshes.", "BoltzTraP2 interpolated the bands from 488 k-points that symmetry leaves distinct, and misses further points near the edges by about 1 meV. The crystal's lattice planes lie up to 10.5 Å apart, so each k-point near a band edge was put on a line of 12 across the zone, at right angles to those planes. As a check, the sums were repeated with lines of half as many, and with a Fourier series that is smoother from one line to the next, each time with other random shifts. That changes the given tables of Seebeck coefficients and conductivities by 2% or less, with a coefficient's size taken as at least 86 μV/K and at most 500.", "The highest power factor is sought among the dopings of 10¹⁷ to 10²¹ per cm³ that give the coefficient the carriers' own sign, and leave the Fermi level within 0.5 eV of the gap. At 300 K its coefficient is under 100 μV/K in size, so the carriers' own conduction of heat would leave a poor thermoelectric."]}, "run_times": {"this_property": ["r²SCAN+SOC single point with band energies, 7 runs (18 atoms, 24 k-points): from 16 s (bands at 6 k-points) to 69 s (bands at 62 k-points) on 16 vCPUs (AMD EPYC), summing to 4.4 min.", "Gaussian-process model of a hybrid's correction to the bands, 3 runs: 1 to 2 s each on 4 vCPUs (AMD EPYC), summing to 4 s.", "HSE06+SOC single point with band energies, 5 runs (18 atoms, 16 k-points, bands at 6 k-points, light settings): 90 s to 2.0 min each on 32 vCPUs (AMD EPYC), summing to 9.1 min.", "r²SCAN+SOC single point with band energies, 5 runs (18 atoms, 24 k-points, bands at 66 k-points): 66 s to 3.4 min each on 16 vCPUs (Intel Xeon), summing to 10 min.", "BoltzTraP2, band interpolation and Boltzmann transport, 3 runs (18 atoms, 13 bands): from 13 s to 14 s (both of those: 488 irreducible k-points) on 4 vCPUs (AMD EPYC), summing to 40 s.", "BoltzTraP2, band interpolation and search for valleys (18 atoms, 13 bands, 164 irreducible k-points): 1 s on 4 vCPUs (AMD EPYC).", "Together these used 8.8 vCPU-hours."]}}